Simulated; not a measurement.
{"formula": "Ba3CaS4", "space_group": "Cmmm", "property": "spin–orbit splittings at the band edges", "method": {"name": "r²SCAN with spin–orbit coupling", "program": "dft", "known_error": "In our tests on 11 semiconductors with no atom heavier than tellurium, r²SCAN's split-off energies were typically 5% under the measured ones (in Carrier and Wei, arXiv:cond-mat/0403409), while its gaps are usually too narrow, and its spin splittings have had only one test against measurement (Sakano et al., arXiv:1205.3005)."}, "notes": ["The bands, and so the gap, were made self-consistent with spin–orbit coupling, with no atom moved.", "The crystal has an inversion, which with time reversal keeps every level twofold, so no band's spins are split.", "Coordinates of k are in the reciprocal axes of the conventional cell.", "The remaining notes are on the crystal's structure and ground state.", "The gap in r²SCAN+rVV10 is typically 20 to 30% too narrow, by our tests."], "structure": {"cell": {"a": 8.818, "b": 12.45, "c": 4.403}, "sites": [["Ba", "2a", 0, 0, 0], ["Ba", "4f", 0.25, 0.25, 0.5], ["Ca", "2b", 0.5, 0, 0], ["S", "4h", 0.2669, 0, 0.5], ["S", "4i", 0, 0.2598, 0]], "relaxed_in": "r²SCAN+rVV10", "starting_structure": "a calculated one from the Alexandria database"}, "values": {"r²SCAN_gap_without_the_coupling_eV": 2.46, "r²SCAN_gap_with_the_coupling_eV": 2.41, "valence_top_at": "Γ", "conduction_bottom_at": "zone-boundary point k = (0, 1, 0.5)", "valence_split_off_energy_eV": 0.15, "valence_spin_splitting_meV": 0, "valence_spin_splitting_coefficient_α_eV_Å": 0, "conduction_spin_splitting_meV": 0, "conduction_spin_splitting_coefficient_α_eV_Å": 0}, "ground_state": {"method": "r²SCAN+rVV10", "program": "dft", "energy_above_hull_meV_per_atom": 56, "magnetic_order": "none"}, "notes_on_the_results": {"notes": ["Without the coupling, the valence edge at Γ has three levels within 5.5 meV. With it, the second pair of levels there lies 5.2 meV lower than the first, and the third 155 meV lower. That fits one threefold level which the crystal field has split, with a split-off energy of 152 meV, though the levels' orbitals weren't examined.", "Without the coupling, the conduction edge isn't a threefold level that lies clear of the other bands, so it gets no split-off energy."]}, "run_times": {"this_property": ["r²SCAN single point, 2 runs (8 atoms): 7 s (45 k-points) and 11 s (144 k-points) on 4 vCPUs (AMD EPYC).", "r²SCAN single point with band energies, 2 runs (8 atoms, 45 k-points): 13 s (bands at 27 k-points) and 14 s (bands at 72 k-points) on 4 vCPUs (AMD EPYC).", "r²SCAN+SOC single point with band energies (8 atoms, 45 k-points, with a search for the band edges over many further k-points): 8 s on 16 vCPUs (AMD EPYC).", "Together these used 5.1 vCPU-minutes."]}}